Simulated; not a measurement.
{"formula": "K2BaHgF6", "space_group": "P2_1/c", "property": "relaxed structure and formation energy", "method": {"name": "r²SCAN", "program": "dft", "known_error": "On oxides and halides in our tests, it missed measured formation enthalpies by 0.07 eV per atom and volumes by 1% on average. Its competing phases and elements may have used any of our builds. Put on one zero, their energies agreed within 0.13 meV per atom in nine of ten, but about one magnetic run in fifty ended in another state."}, "notes": ["A learned potential took the relaxation's first steps, and DFT finished it. No distortion of lower symmetry was looked for, except any that an order of spins or orbitals brings, so the crystal may be unstable against one.", "The values with spin–orbit coupling rest on a further run, with no atom moved. All the others leave it out.", "The hull is built from a list of measured and predicted phases of these elements, in the same method. Most of those were relaxed by a learned potential and then loosely by DFT, which in a few left the potential's cell as it was.", "A label such as F1 counts that element's sites, in the structure's order.", "The formation energy is relative to bcc K, bcc Ba, solid Hg and F₂ molecules.", "Our list of phases has no other structure of this formula, so none was compared.", "The gap of a halide in r²SCAN is typically 25 to 35% too narrow, by our tests.", "With spin–orbit coupling a gap in r²SCAN is usually too narrow, so it needn't be nearer the real one than the gap without."], "values": {"formation_energy_eV_per_atom": -2.872, "energy_above_hull_meV_per_atom": 69, "cohesive_energy_eV_per_atom": 3.82, "band_gap_eV": 3.79, "gap_is_direct": false, "least_direct_gap_eV": 4.08, "density_g_per_cm3": 4.58, "volume_Å3_per_atom": 19.2, "magnetic_order": "none", "formation_energy_with_spin_orbit_eV_per_atom": -2.866, "band_gap_with_spin_orbit_eV": 3.66, "least_direct_gap_with_spin_orbit_eV": 3.96, "dimensions_of_bonding": 3, "is_polar": false, "nearest_neighbours_Å": {"Hg–F": 2.29, "Ba–F": 2.55, "K–F": 2.64}, "neighbours": {"K": "7 F (6 at 2.64 to 2.87 and 1 at 3.30 Å) [1 more F at 3.51 Å]", "Ba": "6 F (2 at 2.55, 2 at 2.56 and 2 at 2.58 Å) [BaF₆ octahedron, angles 84 to 96°]", "Hg": "6 F (2 at 2.29, 2 at 2.31 and 2 at 2.35 Å) [HgF₆ octahedron, angles 84 to 96°]", "F1": "1 Hg at 2.35 Å, 1 Ba at 2.58 Å and 2 K at 2.65 and 2.68 Å", "F2": "1 Hg at 2.29 Å, 1 Ba at 2.55 Å and 2 K at 2.64 and 2.84 Å", "F3": "1 Hg at 2.31 Å, 1 Ba at 2.56 Å and 3 K (1 at 2.64, 1 at 2.87 and 1 at 3.30 Å)"}, "shortest_distances_of_other_pairs_Å": {"K–Hg": 3.68, "K–Ba": 3.73}, "lowest_mixture_of_other_formulas": [{"formula": "K2HgF4", "space_group": "Pbam", "share_of_atoms": 0.7, "formation_energy_eV_per_atom": -2.409, "structure_is_by_analogy": true}, {"formula": "BaF2", "space_group": "Fm-3m", "share_of_atoms": 0.3, "formation_energy_eV_per_atom": -4.183, "structure_is_from": "the Materials Project"}], "energy_above_that_mixture_meV_per_atom": 69}, "structure": {"cell": {"a": 6.39, "b": 6.619, "c": 10.917, "beta": 123.73}, "sites": [["K", "4e", 0.2782, 0.0588, 0.7542], ["Ba", "2a", 0, 0, 0], ["Hg", "2d", 0.5, 0, 0.5], ["F", "4e", 0.1338, 0.0662, 0.2668], ["F", "4e", 0.2901, 0.6948, 0.0716], ["F", "4e", 0.3859, 0.2139, 0.0715]], "relaxed_in": "r²SCAN", "before_relaxation": {"source": "a calculated one from the Alexandria database", "space_group": "P2_1/c", "cell": {"a": 6.486, "b": 6.717, "c": 11.194, "beta": 123.98}, "sites": [["K", "4e", 0.2726, 0.055, 0.7522], ["Ba", "2a", 0, 0, 0], ["Hg", "2d", 0.5, 0, 0.5], ["F", "4e", 0.1347, 0.0651, 0.2637], ["F", "4e", 0.284, 0.6922, 0.068], ["F", "4e", 0.385, 0.2135, 0.0706]]}}, "notes_on_the_results": {"notes": ["Through its 6 F, Ba shares corners with 6 Hg. Through its 6 F, Hg shares corners with 6 Ba. That count leaves out K.", "No moments survive from a start with parallel spins.", "The band gap is indirect, from the zone-boundary point k = (0, 0.5, 0.5) to Γ. The least direct gap lies at Γ. Here k is in the reciprocal axes of the conventional cell."]}, "run_times": {"relaxation_and_ground_state": ["The learned potential PET-MAD, first guess at the structure, which DFT may not use (20 atoms): 13 s on 4 vCPUs (AMD EPYC).", "r²SCAN single point, 2 runs (20 atoms): 18 s (18 k-points) and 35 s (24 k-points, spin-polarised) on 4 vCPUs (Intel Xeon).", "r²SCAN single point (20 atoms, 96 k-points): 15 s on 16 vCPUs (Intel Xeon).", "r²SCAN relaxation (20 atoms, 24 k-points, 5 steps): 14 s on 16 vCPUs (Intel Xeon).", "r²SCAN single point with band energies, 2 runs (20 atoms, 24 k-points): 11 s (bands at 35 k-points) and 30 s (bands at 79 k-points) on 16 vCPUs (Intel Xeon).", "r²SCAN+SOC single point with band energies, 2 runs (20 atoms, 18 k-points): 16 s (bands at 11 k-points) and 25 s (with a search for the band edges over many further k-points) on 16 vCPUs (Intel Xeon).", "Together these used 34 vCPU-minutes."]}}